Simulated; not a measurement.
{"formula": "Cd3GeCl8", "space_group": "R-3m", "property": "spin–orbit splittings at the band edges", "method": {"name": "r²SCAN with spin–orbit coupling", "program": "dft", "known_error": "In our tests on 11 semiconductors with no atom heavier than tellurium, r²SCAN's split-off energies were typically 5% under the measured ones (in Carrier and Wei, arXiv:cond-mat/0403409), while its gaps are usually too narrow, and its spin splittings have had only one test against measurement (Sakano et al., arXiv:1205.3005)."}, "notes": ["The bands, and so the gap, were made self-consistent with spin–orbit coupling, with no atom moved.", "The crystal has an inversion, which with time reversal keeps every level twofold, so no band's spins are split.", "Coordinates of k are in the reciprocal axes of the conventional cell.", "The remaining notes are on the crystal's structure and ground state.", "The gap of a halide in r²SCAN+rVV10 is typically 25 to 35% too narrow, by our tests."], "structure": {"cell": {"a": 7.699, "c": 17.469}, "sites": [["Cd", "9d", 0.5, 0, 0.5], ["Ge", "3b", 0, 0, 0.5], ["Cl", "6c", 0, 0, 0.2485], ["Cl", "18h", 0.1644, 0.8356, 0.0839]], "relaxed_in": "r²SCAN+rVV10", "starting_structure": "a calculated one from the Alexandria database"}, "values": {"r²SCAN_gap_without_the_coupling_eV": 3.19, "r²SCAN_gap_with_the_coupling_eV": 3.19, "valence_top_at": "near k = (0.25, 0.5, 0.5)", "conduction_bottom_at": "Γ", "valence_spin_splitting_meV": 0, "valence_spin_splitting_coefficient_α_eV_Å": 0, "conduction_spin_splitting_meV": 0, "conduction_spin_splitting_coefficient_α_eV_Å": 0}, "ground_state": {"method": "r²SCAN+rVV10", "program": "dft", "energy_above_hull_meV_per_atom": 27, "magnetic_order": "none"}, "notes_on_the_results": {"notes": ["Without the coupling, neither edge is a threefold level that lies clear of the other bands, so no split-off energy is given."]}, "run_times": {"this_property": ["r²SCAN single point, 2 runs (12 atoms): 9 s (50 k-points) and 13 s (5×5×5 k-mesh) on 4 vCPUs (Intel Xeon).", "r²SCAN single point with band energies, 3 runs (12 atoms, 50 k-points): from 20 s (bands at 21 k-points) to 28 s (bands at 50 k-points) on 4 vCPUs (Intel Xeon), summing to 70 s.", "r²SCAN+SOC single point with band energies (12 atoms, 50 k-points, with a search for the band edges over many further k-points): 17 s on 16 vCPUs (Intel Xeon).", "Together these used 11 vCPU-minutes."]}}